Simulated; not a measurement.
{"formula": "GeBr4", "space_group": "P2_1/c", "property": "effective masses", "method": {"name": "r²SCAN+rVV10 without spin–orbit coupling or phonons, as the bare bands' conductivity masses, averaged over each edge's carriers at 300 K", "program": "The DFT code and BoltzTraP2 26.3.1"}, "notes": ["A carrier's mass is the harmonic mean over directions.", "The distance to the next band is the least at one k-point, among the states within 0.1 eV of the edge.", "A density-of-states mass gives the effective density of states at 300 K, and can lie under the conductivity mass where a band isn't parabolic.", "Coordinates of k are in the reciprocal axes of the conventional cell.", "The remaining notes are on the crystal's structure and ground state.", "In a crystal of molecules, the gap in r²SCAN+rVV10 was typically 35 to 45% narrower than by G₀W₀ in our tests."], "caution": "Some of these results are doubtful; see the notes after them.", "values": {"electron_mass_mₑ": 3.4, "electron_masses_by_direction_mₑ": {"at 4° from [101]": 2.4, "along b": 3.6, "at 3° from [10−1]": 5.2}, "electron_density_of_states_mass_mₑ": 2.5, "effective_density_of_conduction_states_at_300_K_per_cm3": 1e+20, "conduction_bottom_at": "Γ", "distance_to_the_next_conduction_band_eV": 0.0, "hole_mass_mₑ": 5.6, "hole_masses_by_direction_mₑ": {"at 7° from the normal to the bc plane": 4.0, "along b": 6.4, "at 7° from c": 8.1}, "hole_density_of_states_mass_mₑ": 7.2, "effective_density_of_valence_states_at_300_K_per_cm3": 4.9e+20, "valence_top_at": "zone-boundary point k = (0.5, 0, 0)", "distance_to_the_next_valence_band_eV": 0.0}, "structure": {"cell": {"a": 10.042, "b": 6.699, "c": 10.157, "beta": 102.04}, "sites": [["Ge", "4e", 0.248, 0.0759, 0.364], ["Br", "4e", 0.0651, 0.072, 0.1876], ["Br", "4e", 0.1931, 0.5861, 0.0428], ["Br", "4e", 0.3089, 0.1023, 0.9216], ["Br", "4e", 0.4271, 0.5831, 0.8033]], "relaxed_in": "r²SCAN+rVV10", "starting_structure": "a measured one from the Crystallography Open Database"}, "ground_state": {"method": "r²SCAN+rVV10", "program": "dft", "energy_above_hull_meV_per_atom": 0, "magnetic_order": "none"}, "notes_on_the_results": {"notes": ["With spin–orbit coupling the valence top is at Γ, so the holes' masses may differ from these."], "on_the_method": {"known_error": "We have no test on crystals of molecules or on bands as narrow as its electrons' and holes', whose masses depend strongly on the functional, and whose real carriers often hop as small polarons."}}, "run_times": {"this_property": ["r²SCAN+rVV10 single point with band energies, 5 runs (20 atoms, 18 k-points): from 7 s (bands at 30 k-points) to 57 s (bands at 320 k-points) on 16 vCPUs (AMD EPYC), summing to 2.5 min.", "r²SCAN+rVV10 single point with band energies (20 atoms, 18 k-points, bands at 1 k-point): 12 s on 4 vCPUs (AMD EPYC).", "BoltzTraP2, band interpolation and Boltzmann transport (20 atoms, 18 bands, 444 irreducible k-points): 7 s on 4 vCPUs (AMD EPYC).", "Together these used 42 vCPU-minutes."]}}